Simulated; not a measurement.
{"kind": "a ferroelectric domain wall in a random alloy", "material": "Hf₀.₉₄₄Ce₀.₀₅₆O₂", "phase": "the polar orthorhombic phase (Pca2₁), with its long axis a, its polar and spacer layers of oxygen stacked along b, and its polar axis c. Its non-polar parent is taken as the cubic fluorite", "condition": "on its own relaxed lattice", "wall": "180° wall on (010), with the tetragonal pattern kept and the polar layers in register", "domains": "B is A under the operation (−a,b,−c) about a cation's site of the cubic fluorite. The tetragonal pattern is the oxygen columns' alternating shift along a.", "route": "As the wall moves, each oxygen stays within its own tetrahedron of cations.", "method": "Plane-wave PAW DFT at 0 K, with no applied field and no zero-point energy, in the DFT code, whose builds are named with the runs below. The main method is r²SCAN+rVV10, on whose forces the structures were relaxed. The periodic cell has 216 sites and two walls, and is 45 Å long. It holds one random arrangement (number 1), with the guests spread evenly over the planes, and its lattice is the single domain's, relaxed in the host's shape. The wall's energy is the mean of four walls, from two cells in which the domains have changed places, so that the alloy's local preference for either domain cancels. One wall was then put at four places, 5.0 Å apart, which climbing elastic bands join. The learned potential PET-MAD proposed starts and steps. It relaxed 6 shaken copies of each single domain, 11 of each place of the wall and several starting paths for each band, and DFT tried the lowest. A copy of a single domain in which a row had reversed wasn't counted, though in a rich alloy one can be lower. The values in r²SCAN, PBEsol, LDA and HSE06 are single points on the main method's structures, stretched as each one's lattice of the pure host is, which tend to agree better than separate relaxations would. At this wall the LDA can favour the form halfway through a step, where it usually has no point. So its barriers, which count from a band's ends, can lie far under its highest climbs, as they did by 21 to 69% in three alloys that are rich in Zr. In a rich alloy the pure host's stretch leaves the other methods under stress. The DFT code's energies are on a shifted 2×2×1 k-mesh, at a cutoff of 540 eV (510 in HSE06). Its search for lower electronic states was on for each of those points, which were closed shells, without spin. No mean is given in the LDA.", "numerical_checks": "One arrangement in a small cell is only a sample. Along one series of AlScN the wall's energy strayed from a smooth trend by up to about 20%. Barriers hold only for the cell that is named, since in AlN eight lone defects' effects on one changed by 100% of their mean size, on average, in a cell of twice the area.", "series": ["The 180° wall on (010), with the tetragonal pattern kept and the polar layers in register, moving so that each oxygen stays within its own tetrahedron of cations, in HfO₂ alloyed with Ce, in arrangement 1, changing the share of its Hf that is replaced", "The 180° wall on (010), with the tetragonal pattern kept and the polar layers in register, moving so that each oxygen stays within its own tetrahedron of cations, in HfO₂ with about 6% of its Hf replaced, in arrangement 1, changing the guests"], "lab_check": "No measured wall energy, barrier or binding energy was found for HfO₂ or ZrO₂, so these values are unchecked. Of the first twelve 180° walls calculated in Hf₀.₅Zr₀.₅O₂, the main method's lowest is the one that is locally Pbca, which is the one that has been imaged (PMC8814215). That is a weak test, since earlier calculations agree. A preprint's line scans find more La at two of HfO₂'s walls than in the domains (arXiv:2603.15041), and our mark, set beforehand, was that La paired with a vacancy binds by over 0.05 eV at more than half of the walls. It does so at four of the six that were calculated, one of them by only 0.07 eV, and the other two give no binding, since the vacancy hops. That too is weak, as it tests only a sign, and our rule for telling a hop was settled after those runs.", "wall_energy_mJ_per_m2": {"r²SCAN+rVV10": 404, "r²SCAN": 367, "PBEsol": 376, "LDA": 426, "HSE06": 349}, "mean_barrier_of_the_three_steps_in_both_directions_mJ_per_m2": {"r²SCAN+rVV10": 71, "r²SCAN": 73, "PBEsol": 62, "HSE06": 66}, "agreement": "The methods agree on the sign of the wall's energy, and span 18% of the largest value. The methods agree on the sign of the mean barrier to one step of the wall, and span 15% of the largest value.", "frame": "The wall lies in the xy plane, with the domain A above it and B below, and a step moves it upwards, so that B grows. From the non-polar parent, A's cations are shifted against its anions towards +x, and B's towards −x, and at a 90° wall both towards +z as well. A row is a line of atoms along x.", "steps": [{"band": 1, "cations_beside_the_oxygens_that_move": {"Hf": 8}, "barrier_upwards_and_downwards_eV": {"r²SCAN+rVV10": [0.362, 0.123], "r²SCAN": [0.355, 0.145], "PBEsol": [0.323, 0.106], "LDA": [0.319, 0.055], "HSE06": [0.319, 0.142]}}, {"band": 2, "cations_beside_the_oxygens_that_move": {"Hf": 7, "Ce": 1}, "barrier_upwards_and_downwards_eV": {"r²SCAN+rVV10": [0.072, 0.308], "r²SCAN": [0.09, 0.294], "PBEsol": [0.051, 0.263], "LDA": [0.012, 0.272], "HSE06": [0.085, 0.254]}}, {"band": 3, "cations_beside_the_oxygens_that_move": {"Hf": 8}, "barrier_upwards_and_downwards_eV": {"r²SCAN+rVV10": [0.405, 0.152], "r²SCAN": [0.399, 0.177], "PBEsol": [0.359, 0.13], "LDA": [0.353, 0.075], "HSE06": [0.355, 0.169]}}], "in_r²SCAN+rVV10": {"lattice_Å": {"a": 5.249, "b": 5.044, "c": 5.069}, "shift_between_the_domains_as_a_share_of_the_pure_host's": 0.982, "wall's_area_in_the_cell_Å2": 53.2, "pure_host's_wall_energy_mJ_per_m2": 420, "bonds_and_charges": {"about": "An ion's neighbours are the counter-ions within 1.27 times the mean of its three shortest bonds.", "in_a_single_domain": {"O": {"least_and_most_Bader_charge": [-1.38, -1.28]}, "Hf": {"ions_by_number_of_neighbours": {"7": 68}, "shortest_mean_longest_bond_Å": [2.002, 2.146, 2.273], "least_and_most_Bader_charge": [2.72, 2.74]}, "Ce": {"ions_by_number_of_neighbours": {"7": 4}, "shortest_mean_longest_bond_Å": [2.122, 2.276, 2.36], "least_and_most_Bader_charge": [2.41, 2.41]}}, "within_2.9_Å_of_the_walls": {"O": {"least_and_most_Bader_charge": [-1.39, -1.26]}, "Hf": {"ions_by_number_of_neighbours": {"6": 2, "7": 14}, "shortest_mean_longest_bond_Å": [1.995, 2.158, 2.58], "least_and_most_Bader_charge": [2.72, 2.74]}}}}, "gap_on_the_k-mesh,_which_misses_Γ,_in_a_single_domain_and_with_the_walls_eV": {"r²SCAN+rVV10": [2.45, 2.3], "HSE06": [4.02, 3.85]}, "structure_in_r²SCAN+rVV10": {"about": "The atoms within 2.9 Å of the plane where the domains were joined, in Å.", "cell": [[5.069, 5.249, 0.0], [-5.069, 5.249, 0.0], [0.003, -0.157, 45.605]], "atoms": ["O 1.786 1.884 -2.827", "O -0.754 6.068 -2.836", "O 1.839 4.548 -2.234", "O 4.369 3.434 -2.301", "O 1.762 7.135 -2.800", "O -0.778 0.851 -2.749", "O -3.174 4.556 -2.245", "O -0.656 3.425 -2.251", "Hf 0.159 -0.080 -1.228", "Hf 2.699 2.753 -1.232", "Hf 0.109 5.202 -1.212", "Hf -2.336 2.739 -1.272", "O 1.327 1.117 0.040", "O -1.171 6.749 -0.112", "O 1.333 3.684 0.005", "O 3.888 4.193 -0.026", "O 1.297 6.339 0.098", "O -1.226 1.481 -0.007", "O -3.720 3.645 -0.037", "O -1.190 4.193 0.033", "Hf -0.031 2.690 1.187", "Hf -2.612 5.067 1.247", "Hf 0.050 7.878 1.177", "Hf 2.523 5.107 1.224", "O 0.722 1.667 2.757", "O -1.609 5.909 2.753", "O 0.906 4.326 2.391", "O 3.402 3.304 2.128", "O 0.828 7.011 2.845", "O -4.261 4.382 2.292", "O -1.756 3.249 2.244"]}, "run_times": ["r²SCAN+rVV10 relaxation of the unit cell, with starts or steps proposed by the learned potential PET-MAD, and its Berry phases (12 atoms): 73 s on 8 vCPUs (AMD EPYC).", "r²SCAN+rVV10 relaxations and elastic bands of a clean wall in the DFT code, with starts or steps proposed by the learned potential PET-MAD (108 atoms): 2,751 s on 8 vCPUs (AMD EPYC).", "r²SCAN+rVV10 single points, with a search for lower electronic states (108 atoms): 905 s on 8 vCPUs (AMD EPYC).", "r²SCAN+rVV10 relaxations of the alloy's two single domains, in the DFT code, with starts or steps proposed by the learned potential PET-MAD (216 atoms): 883 s on 16 vCPUs (AMD EPYC).", "r²SCAN+rVV10 relaxations of the alloy with the wall at one place, in the DFT code, with starts or steps proposed by the learned potential PET-MAD, 5 runs (216 atoms): 382 to 1,641 s each on 16 vCPUs (AMD EPYC, Intel Xeon).", "r²SCAN+rVV10 elastic bands of one step of the wall, in the DFT code, with starts or steps proposed by the learned potential PET-MAD, 3 runs (216 atoms): 2,047 to 10,908 s each on 16 vCPUs (AMD EPYC, Intel Xeon).", "r²SCAN+rVV10 single points, with a search for lower electronic states (216 atoms): 7,953 s on 16 vCPUs (Intel Xeon).", "r²SCAN relaxation of the unit cell, with starts or steps proposed by the learned potential PET-MAD, and its Berry phases (12 atoms): 61 s on 8 vCPUs (AMD EPYC).", "r²SCAN single points, with a search for lower electronic states (216 atoms): 6,259 s on 16 vCPUs (Intel Xeon).", "PBEsol relaxation of the unit cell, with starts or steps proposed by the learned potential PET-MAD, and its Berry phases (12 atoms): 63 s on 8 vCPUs (AMD EPYC).", "PBEsol single points, with a search for lower electronic states (216 atoms): 4,038 s on 16 vCPUs (Intel Xeon).", "LDA relaxation of the unit cell, with starts or steps proposed by the learned potential PET-MAD, and its Berry phases (12 atoms): 55 s on 8 vCPUs (AMD EPYC).", "LDA single points, with a search for lower electronic states (216 atoms): 2,076 s on 16 vCPUs (AMD EPYC).", "HSE06 relaxation of the unit cell, with starts or steps proposed by the learned potential PET-MAD (12 atoms): 63 s on 8 vCPUs (AMD EPYC).", "HSE06 single points, with a search for lower electronic states (216 atoms): 498 s on one H100."]}